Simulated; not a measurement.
{"formula": "Ti2MnAl", "space_group": "P4/mmm", "property": "optical response and colour of a metal", "method": {"name": "r²SCAN", "program": "dft", "known_error": "In our tests on 21 metals, its reflectance near 633 nm missed the measured one by 4 percentage points in the median, but by 19 to 28 in copper, TiN and AuAl₂, and in an earlier test by 38 in VN."}, "notes": ["The spectrum is that of independent particles, without local fields or spin–orbit coupling. The free electrons' damping isn't calculated, but taken as 0.1 eV. The transitions between bands are smeared by 0.1 eV, and their lifetimes, which would smooth peaks and dips, are left out.", "A reflectance is a flat surface's at normal incidence, and the colour is that of its mirror reflection in daylight. They and ε are means over polarisations. The film is free-standing and has that mean ε, and the sunlight is AM1.5G. The sphere is far smaller than the wavelength, and a value for a range is a mean over photon energy.", "The lowest plasmon is taken as the first energy at which ε₁ rises through zero with an ε₂ under 2, or under 5 if that zero is sharp. The strongest peak of energy loss can lie far higher. Over 8 eV ε₁ often grazes zero, so the plasmon can be many eV wide, and another zero could have counted. Its energy hasn't been tested against measurement."], "values": {"unscreened_plasma_energy_of_free_electrons_eV": 2.44, "polarisation_of_plasmon_and_onset": "none, as they are those of the mean ε", "lowest_plasmon_eV": 16.33, "interband_onset_eV": null, "reflectance_percent": {"450 nm": 61, "550 nm": 58, "633 nm": 55, "650 nm": 55}, "permittivity_at_633_nm": {"ε1": 17, "ε2": 30}, "interband_ε2": {"0.5 eV": 37, "0.75 eV": 28, "1 eV": 24, "1.25 eV": 21, "1.5 eV": 27, "2 eV": 30, "3 eV": 27, "5 eV": 6.7}, "colour_CIELAB": {"L*": 81, "a*": -1, "b*": -3, "C*": 3}, "sunlight_absorbed_by_an_opaque_piece_percent": 44, "daylight_through_a_10_nm_film_percent": 12, "width_of_hyperbolic_range_eV": 0.0, "absorption_of_a_small_sphere_in_water_um2_per_um3": {"400 to 700 nm": 7.3, "700 to 1350 nm": 2.9}, "mean_interband_ε2_from_800_to_2500_nm": 26}, "structure": {"cell": {"a": 3.06, "c": 6.18}, "sites": [["Ti", "2g", 0, 0, 0.2245], ["Mn", "1c", 0.5, 0.5, 0], ["Al", "1d", 0.5, 0.5, 0.5]], "relaxed_in": "r²SCAN", "starting_structure": "a calculated one from the Open Quantum Materials Database"}, "ground_state": {"method": "r²SCAN", "program": "dft", "energy_above_hull_meV_per_atom": 51, "magnetic_order": "none"}, "notes_on_the_results": {"notes": ["The mean ε₁ first rises through zero at 0.40 eV, but with an ε₂ of 54 that is too damped to count as a plasmon. The lowest zero that is sharp, or has little loss, is the plasmon at 16.33 eV.", "Up to 8 eV, the mean ε₂ of the transitions between bands has local peaks of 35 at 2.4 eV and 7.6 at 7.0 eV. It is already over 1 at 0.3 eV, the lowest energy that is looked at, so no onset is given. A clear window, in which it stays under 1 just above the plasmon, is looked for only where the plasmon lies under 5 eV.", "At 633 nm, depending on the polarisation, it reflects 54% across c and 58% along c, a contrast of 4 points.", "The absorption of a small sphere of it in water has no strong, clear peak between 0.5 and 5 eV, but rises to 75 μm² per μm³ by 5 eV. The sphere's plasmon needs ε₁ near −3.5 and a small ε₂.", "From 6.25 eV to 6.59 eV, ε₁ is negative for one polarisation and positive for another, and that is the widest of several such stretches. But to count as hyperbolic it has to be larger in size than ε₂ in both, and no such range is 0.05 eV wide. Within that stretch it comes nearest at 6.36 eV, where ε is 0.36 + 5.7i across c and −2.7 + 4.6i along c.", "The remaining notes are on the crystal's structure and ground state.", "The crystal lies 51 meV per atom above another structure of this formula, one from the Materials Project in space group F-43m."]}, "run_times": {"this_property": ["r²SCAN single point with independent-particle optics (4 atoms, 980 k-points, 245-point k-mesh for the optics, 56 bands, k·p interpolation between the k-points): 28 s on 4 vCPUs (AMD EPYC)."]}}